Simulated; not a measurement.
{"material": "amorphous Sn₅₇Zn₄₃ oxide", "nominal_atomic_percent": {"O": 61.09, "Sn": 22.18, "Zn": 16.73}, "how_its_cells_were_made": "The learned potential PET-MAD-S 1.6 cooled 6 melts of about 99 atoms (starting temperature 3200 to 3600 K) at 70 to 220 K/ps, with its pressure corrected to DFT's, to 45% of their starting temperature, and then to 300 K in a few ps. VASP, in r²SCAN+rVV10 without spin, then relaxed each glass's atoms and volume at 0 K. Springs kept the hot anions from pairing. So fast a quench leaves more disorder than a real glass has, and the composition may really crystallise or unmix.", "cell": "Number 3 of 6. One cell's values scatter about the glass's.", "atoms_in_the_cell": {"O": 61, "Sn": 22, "Zn": 17}, "structure": {"method": "A learned potential's quench, last relaxed in r²SCAN+rVV10 by our DFT code.", "cubic_cell_side_angstrom": 10.724, "positions_angstrom": {"O": [[2.22, 0.32, 10.57], [9.22, 3.95, 4.07], [1.27, 7.75, 9.6], [8.33, 5.09, 7.92], [7.34, 1.13, 4.04], [9.53, 5.22, 1.45], [4.05, 2.4, 0.68], [1.78, 0.78, 2.65], [2.95, 6.65, 4.2], [8.9, 10.66, 9.49], [8.97, 9.99, 2.96], [1.29, 7.65, 6.72], [7.09, 3.96, 5.79], [7.23, 1.38, 0.99], [3.72, 1.91, 8.18], [9.39, 2.68, 9.51], [3.37, 9.03, 1.48], [10.62, 9.65, 0.61], [3.25, 9.49, 8.43], [4.55, 0.86, 3.18], [3.72, 6.92, 7.21], [7.42, 9.18, 0.7], [9.52, 6.31, 5.34], [0.11, 7.52, 2.55], [0.31, 5.38, 9.1], [4.59, 9.12, 5.9], [4.68, 7.88, 9.96], [9.55, 7.41, 10.69], [5.4, 1.17, 5.95], [9.99, 2.93, 6.72], [5.7, 6.75, 1.85], [4.98, 4.69, 0.37], [7.01, 6.46, 10.23], [7.24, 9.43, 5.27], [6.16, 6.9, 7.78], [9.29, 8.1, 7.96], [1.03, 2.14, 8.39], [8.49, 0.72, 6.76], [6.36, 9.91, 8.4], [5.97, 9.25, 3.01], [10.27, 2.12, 1.69], [5.15, 10.47, 0.32], [1.77, 2.83, 4.68], [6.6, 4.23, 2.68], [0.86, 4.84, 3.37], [2.34, 9.19, 4.16], [4.2, 4.09, 5.66], [1.21, 4.04, 0.56], [5.58, 4.34, 8.33], [10.49, 9.62, 5.31], [3.15, 5.39, 9.42], [8.18, 7.03, 2.77], [2.26, 0.77, 6.25], [3.6, 4.38, 2.86], [5.84, 6.39, 4.86], [7.44, 3.89, 0.21], [6.61, 1.85, 9.03], [0.44, 10.4, 8.24], [1.65, 4.9, 6.5], [2.21, 6.42, 1.16], [10.38, 1.27, 4.46]], "Sn": [[5.16, 5.93, 9.53], [1.33, 0.12, 4.6], [5.67, 5.24, 6.48], [0.17, 2.89, 3.38], [6.98, 0.11, 10.12], [2.93, 8.01, 5.65], [8.99, 4.51, 6.17], [3.55, 0.53, 1.48], [9.87, 5.92, 3.38], [3.08, 4.54, 0.92], [7.4, 5.6, 1.28], [8.82, 10.68, 4.91], [9.81, 1.28, 8.14], [4.98, 8.61, 7.9], [0.4, 6.11, 0.29], [5.54, 10.52, 4.57], [1.87, 6.24, 8.08], [10.28, 9.0, 9.42], [2.32, 0.54, 8.43], [9.26, 8.56, 1.66], [2.55, 4.72, 4.6], [5.4, 8.58, 1.14]], "Zn": [[4.82, 2.7, 9.45], [5.12, 5.51, 3.29], [3.85, 2.21, 6.24], [7.3, 0.06, 2.34], [8.79, 2.61, 0.67], [2.75, 8.8, 10.31], [2.17, 7.8, 2.61], [0.58, 0.61, 1.07], [8.09, 6.85, 8.68], [6.62, 0.87, 7.31], [10.16, 7.98, 6.26], [1.2, 2.99, 6.62], [5.9, 2.94, 1.27], [7.25, 3.05, 4.07], [0.45, 3.5, 9.61], [7.61, 3.66, 9.0], [6.91, 7.83, 4.17]]}}, "density": {"method": "The volume that VASP's r²SCAN+rVV10 gave after the learned potential's quench.", "known_error": "It was 4% from the measured density (root mean square) in 45 oxide glasses and dense films.", "g_per_cm3": 6.33}, "thermal_conductivity": {"method": "Calculated by the harmonic theory of Allen and Feldman, in r²SCAN+rVV10 without spin, by our plane-wave PAW DFT code. That relaxed the cell's atoms again at its volume, to 0.003 eV/Å, and found its force constants by perturbation theory, at 500 eV and Γ. They were interpolated to 4×4×4 wavevectors, with the long-ranged forces of the Born charges. A mode's diffusivity sums its couplings to the others by the heat flux, and we gave that sum's delta function a Gaussian's standard deviation of 1 meV, which is four spacings of the lower half of the modes. The modes have Bose–Einstein statistics, and the structure is frozen at every temperature. Anharmonicity, the long free paths of sound waves, any electrons' heat and a film's interfaces are left out.", "known_error": "It usually reads low, and it failed its check on films. For about 55 bulk oxide glasses at room temperature, it gave a median 0.8 of the measured value, and 0.65 to 1.1 for eight in ten. About a quarter of those were measured as diffusivities, which we multiplied by our own heat capacities. For 19 oxide and nitride films the median was 0.8 too, but that range was 0.5 to 1.6, and it predicted the changes between one laboratory's films no better than assuming none. In–Zn and In–Ga–Zn oxides read 0.45 to 0.75, and no oxide of Hf or Zr could be checked. Other temperatures are nearly unchecked, and the cold values can be much lower still, as Si₃N₄'s was at 100 K.", "at_300_k_w_per_m_k": 0.807, "along_x_y_and_z_at_300_k_w_per_m_k": [0.77, 0.802, 0.849], "by_temperature_w_per_m_k": {"100 K": 0.45, "150 K": 0.594, "200 K": 0.692, "250 K": 0.76, "300 K": 0.807, "400 K": 0.864, "500 K": 0.895, "600 K": 0.913}}, "dielectric_response": {"method": "Perturbation theory in r²SCAN+rVV10 by our DFT code, on a shifted 2×2×2 mesh, with the ions' part from the harmonic modes at Γ. One soft mode can dominate that part in a cell.", "known_error": "These weren't themselves checked against measurements. In 356 oxide cells both constants were a median 2% above those of a method in VASP, whose static constant erred by about 25% against measured oxides. That one was 1.6 to 1.8 times too high for five of nine films with much La or Zr, and only 0.4 to 0.6 of the four highest measured constants, those of Nb₂O₅, SrTa₂O₆, LaLuO₃ and a bismuth borate.", "electronic_dielectric_constant": 4.28, "static_dielectric_constant": 14.8, "mean_born_charges_e": {"O": -2.07, "Sn": 4.04, "Zn": 2.2}}, "notes_on_the_results": {"remarks": ["1 of the 6 melts showed Bragg peaks at first, and ended amorphous only when cooled again, faster."]}, "run_times": ["r²SCAN+rVV10 relaxation, perturbation theory with a field and Allen–Feldman sums in our DFT code (100 atoms): 549 s on 16 vCPUs (AMD EPYC)."]}